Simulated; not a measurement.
{"step": "cyclo[CH(SiI3)CHCHCHCH]* → cyclo[CH(SiI2)CHCHCHCH]* + I*", "face": "CoSi(100)", "about": "Part of a network of reactions for the thermal atomic layer deposition of CoSi on itself. The slab was cut from the crystal at rev-vdW-DF2's lattice (a = 4.419 Å), and is 7.5 Å thick, with its lowest 50% of atoms held and Co and Si outermost. In rev-vdW-DF2 it had the lowest surface energy, by only 1 to 3%, of 29 endings of 6 low-index faces that aren't polar, each in its smallest cell, at chemical potentials midway between those of the film's equilibria with its two neighbouring solids. In rev-vdW-DF2's tests of this slab with Cl, CO and an adatom, a finer k-mesh than the energies' moved an energy of adsorption by up to 0.008 eV (0.5%), a wider cell (where the site was the same) by 0.005 eV (0.3%), and more held layers by 0.01 eV (0.7%), where the percentages are of those energies' mean size. The clean slab has no moment in rev-vdW-DF2, but r²SCAN+rVV10 has a magnetic state that is 20 meV an atom lower, which isn't used.", "method": "Plane-wave PAW DFT in our DFT code. rev-vdW-DF2 made the structures and vibrations, from starts that learned potentials proposed, and r²SCAN+rVV10, optB88-vdW and RPBE are single points on those structures. optB88-vdW is close kin to rev-vdW-DF2, so their agreement shows little, and RPBE has no dispersion, so it binds large fragments too weakly. A star marks what is adsorbed. Each fragment is alone in its cell on a clean face, where a film that grows is crowded and rough. Energies are electronic, with no zero-point energy unless they say so. The slab is Co48Si48, with its lowest 48 atoms held, in a cell of 1.17 nm² by 27.5 Å, with a dipole correction. Its k-mesh is 2×2 shifted for structures and 3×3 for energies, which are extrapolated from a Gaussian smearing of 0.2 eV. Each energy had a search for lower electronic states. rev-vdW-DF2's also tested for a magnet, and the other methods have spin only where it found one. Wavenumbers are with the slab held still, so by the reduced mass the stretch of a bond to one of its atoms is too low, by up to about half where that atom is much the lighter. Reactants and products are each at their lowest found, and apart, from runs that aren't among those timed here. For a metal complex that any cycle doses, a whole silane, H2, O2, O3 and N2O, that is only among the forms in which it lands from the gas. Free molecules and solids were relaxed in rev-vdW-DF2 too, in cells and meshes of their own, and each method has one cutoff for them and the slab. Atoms count as bonded within 1.22 times the sum of their covalent radii plus 0.1 Å, and hollows of different stacking aren't told apart.", "search": "The learned potential PET-MAD began 18 scans and 40 guesses with the bonds half made, and refined the lowest, which it also tried at 24 other places. Another learned potential climbed from 32 copies of the lowest tops. DFT tried 4 of the lowest paths, and a lower one may exist. Moves between sites and conformers are taken to be faster than the step. One calculator jumped between all these structures, which is the likely cause of any warning on its trajectory's energy.", "known_errors": ["Against 15 barriers of small molecules on Ru, Rh, Ir and NiAl, derived from measurements (three are those of functionals that match molecular beams, one of them RPBE), the mean absolute error was 0.41 eV (46% of the mean size) in rev-vdW-DF2, 0.50 (55%) in r²SCAN+rVV10, 0.35 (39%) in optB88-vdW and 0.16 (18%) in RPBE. On average rev-vdW-DF2 put the 7 from the gas 0.56 eV (77%) too low, the 5 splittings on the surface 0.29 eV (31%) too low and the 3 recombinations 0.28 eV (22%) too high. In rev-vdW-DF2, 29 differences between them of over 0.2 eV (0.87 on average) were 58% off, and 86% had the right sign. So rev-vdW-DF2 missed our pass mark (0.2 eV and 25%, with differences under 50% off and 85% right in sign). RPBE met it. Trends between faces are barely tested. No measured case had a halogen, a precursor or a large ligand, or was on Mo or a silicide.", "A random 162 steps were searched again on PET-MAD alone, about three times as hard and from another seed. In rev-vdW-DF2 its top was over 0.1 eV lower (about 14% of a typical barrier) in 24, and that much higher in 11. Only 10 of the lower ones were converged saddles that lead to the products, and those were at most 0.5 eV lower.", "As a test of the program alone, VASP made r²SCAN+rVV10 single points on the same structures for 1099 steps of smaller fragments without spin. Its barriers differed from our DFT code's by a mean 0.004 eV (0.6% of their mean size), and by at most 0.03."], "outcome": "The top is a saddle that was converged on DFT's forces, with a negative curvature along its mode. DFT relaxations from its two sides gave the structures before and after it. Those could stop at 0.05 eV/Å, so either may be a shelf and no true minimum.", "top_above_the_reactants_eV": {"rev-vdW-DF2": 0.19, "r²SCAN+rVV10": 0.34, "optB88-vdW": 0.14, "RPBE": 0.23, "range": "0.20 eV, 89% of their mean size (0.20 eV without RPBE)"}, "top_above_the_free_molecule_eV": {"rev-vdW-DF2": -2.14, "r²SCAN+rVV10": -2.2, "optB88-vdW": -2.15, "RPBE": -0.05, "range": "2.15 eV, 131% of their mean size (0.06 eV without RPBE)", "signs": "agree"}, "reaction_energy_eV": {"rev-vdW-DF2": -2.06, "r²SCAN+rVV10": -2.22, "optB88-vdW": -1.81, "RPBE": -1.66, "range": "0.56 eV, 29% of their mean size (0.41 eV without RPBE)", "signs": "agree"}, "rates": {"about": "By transition-state theory, at kT/h over the highest in free energy of the top and the two sides, with no tunnelling, diffusion or count of equivalent paths. Where two fragments meet, a constant is per site, and is to be multiplied by both coverages. The adsorbate's atoms vibrate harmonically on a rigid slab, with imaginary modes and those under 50 cm⁻¹ raised to that, which understates the entropy of what is loosely bound.", "°C": [200, 300, 400], "forward": {"rev-vdW-DF2_zero_point_change_to_the_top_eV": -0.01, "rev-vdW-DF2_prefactor_over_the_top_at_300_°C_per_s": "4.0e+12", "log10_rate_constant_per_s": {"rev-vdW-DF2": [10.7, 11.1, 11.3], "r²SCAN+rVV10": [9.1, 9.7, 10.2], "optB88-vdW": [11.3, 11.5, 11.7], "RPBE": [10.3, 10.7, 11.0], "range": [2.2, 1.8, 1.5], "range_without_RPBE": [2.2, 1.8, 1.5]}}, "backward": {"rev-vdW-DF2_zero_point_change_to_the_top_eV": -0.03, "rev-vdW-DF2_prefactor_over_the_top_at_300_°C_per_s": "1.4e+13", "log10_rate_constant_per_s": {"rev-vdW-DF2": [-10.5, -6.4, -3.4], "r²SCAN+rVV10": [-13.9, -9.2, -5.8], "optB88-vdW": [-7.4, -3.8, -1.2], "RPBE": [-6.7, -3.2, -0.8], "range": [7.2, 6.0, 5.0], "range_without_RPBE": [6.5, 5.4, 4.6]}}, "from_the_gas": {"about": "Of an ideal gas that is trapped at every collision, and then either leaves or takes this step, on 15 sites a nm².", "collisions_per_site_and_s_at_10_Pa": [3700.0, 3400.0, 3100.0], "log10_chance_per_collision": {"rev-vdW-DF2": [0.0, 0.0, 0.0], "r²SCAN+rVV10": [0.0, 0.0, 0.0], "optB88-vdW": [0.0, 0.0, 0.0], "RPBE": [-6.8, -6.7, -6.7], "range": [6.8, 6.7, 6.7], "range_without_RPBE": [0.0, 0.0, 0.0]}}}, "in_rev-vdW-DF2": {"apart": {"cyclo[CH(SiI3)CHCHCHCH]*": "I to 1 Co (×2); C to 1 Co and 1 Si; C to 1 Co", "I*": "I to 1 Co and 1 Si", "cyclo[CH(SiI2)CHCHCHCH]*": "I to 1 Co and 1 Si; Si to 2 Co and 3 Si; I to 1 Co; C to 1 Si; C to 1 Co (×3)"}, "along_the_path": {"before": {"eV_against_the_top_on_the_structures_mesh": -0.16, "parting_Si2–I4_Å": 2.56, "bonded": "I to 1 Co (×2); C to 1 Co and 1 Si; C to 1 Co"}, "top": {"eV_against_the_top_on_the_structures_mesh": 0.0, "parting_Si2–I4_Å": 2.94, "bonded": "I to 1 Co (×2); C to 1 Co and 1 Si; C to 1 Co"}, "after": {"eV_against_the_top_on_the_structures_mesh": -0.07, "parting_Si2–I4_Å": 3.7, "bonded": "I to 1 Co (×2); C to 1 Co and 1 Si; C to 1 Co"}}, "at_the_top": {"bonds_to_the_slab_Å": {"I3–Co(s)": [2.59], "I4–Co(s)": [2.58], "C7–Co(s)": [2.2], "C7–Si(s)": [2.23], "C9–Co(s)": [2.09]}, "own_bonds_Å": {"I1–Si2": 2.54, "Si2–I3": 2.66, "Si2–I4": 2.94, "Si2–C5": 1.95, "C5–C7": 1.53, "C7–C9": 1.46, "C9–C11": 1.46, "C5–C13": 1.48, "C11–C13": 1.36}, "bader_charge_e": -0.6, "bader_charges_e": {"I1": -0.4, "Si2": 1.21, "I3": -0.28, "I4": -0.29, "C5": -0.59, "C7": -0.33, "C9": -0.12, "C11": -0.02, "C13": -0.05}, "work_function_eV": {"clean": 4.79, "with_it": 4.98}, "d_band_centre_of_the_bonded_atoms_when_clean_eV": -1.05, "largest_move_of_a_slab_atom_Å": 0.21, "wavenumbers_cm-1": "20i 24 28 36 52 56 63 82 103 104 142 165 177 228 260 300 309 407 572 660 736 755 798 815 879 907 950 974 1014 1025 1063 1087 1209 1227 1287 1339 1506 2768 3040 3057 3091 3110", "structure_Å": "I1 0.00 0.00 5.71; Si2 -0.13 -1.57 3.73; I3 2.28 -1.39 2.60; I4 -0.85 -4.22 2.66; C5 -1.18 -0.62 2.39; H6 -1.23 -1.45 1.64; C7 -0.53 0.68 1.91; H8 0.52 0.87 2.15; C9 -1.48 1.75 2.17; H10 -1.16 2.75 2.50; C11 -2.70 1.14 2.69; H12 -3.59 1.70 2.96; C13 -2.56 -0.21 2.77; H14 -3.33 -0.92 3.07; Co(s) 2.04 -1.29 0.02; Co(s) -1.07 -4.38 0.09; Si(s) -0.05 -0.25 -0.07; Co(s) -1.12 1.81 0.12"}}, "notes": ["cyclo[CH(SiI3)CHCHCHCH]* is taken as it lands from the gas, with no full bond from its Si to the slab. A form with one may be much lower, and may be the one in which it lands on another face."], "doubts": ["Some of these results are doubtful; see the notes after them."], "notes_on_the_results": {"doubts": ["cyclo[CH(SiI2)CHCHCHCH]* is 0.48 eV higher in rev-vdW-DF2 in the lowest pose found with no bond past the usual limit."]}, "run_times": ["a search for a fragment's poses with the learned potential PET-MAD (110 atoms): 1,249 s on 16 vCPUs (AMD EPYC).", "a search for a step's saddles with the learned potential PET-MAD (110 atoms): 2,825 s on 16 vCPUs (AMD EPYC).", "rev-vdW-DF2 search for a saddle and its ends in our DFT code, with the learned potential PET-MAD choosing the steps, 2 runs (110 atoms): 620 to 1,099 s each on 16 vCPUs (AMD EPYC).", "rev-vdW-DF2 relaxation of a slab in our DFT code (96 atoms): 26 s on 16 vCPUs (AMD EPYC).", "rev-vdW-DF2 single point on a slab in our DFT code, with a search for lower electronic states, 3 runs (96 to 110 atoms): 41 to 657 s each on 16 vCPUs (AMD EPYC).", "r²SCAN+rVV10 single point on a slab in our DFT code, with a search for lower electronic states, 2 runs (96 to 110 atoms): 182 to 247 s each on 16 vCPUs (AMD EPYC).", "optB88-vdW single point on a slab in our DFT code, with a search for lower electronic states, 2 runs (96 to 110 atoms): 72 to 90 s each on 16 vCPUs (AMD EPYC).", "RPBE single point on a slab in our DFT code, with a search for lower electronic states, 2 runs (96 to 110 atoms): 64 to 82 s each on 16 vCPUs (AMD EPYC).", "searches for saddles and their ends with a learned potential, and not DFT (110 atoms): 45 s on one shared H100.", "rev-vdW-DF2 force constants of an adsorbate by finite differences in our DFT code, 3 runs (110 atoms): 867 to 1,034 s each on 16 vCPUs (AMD EPYC)."]}